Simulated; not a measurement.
{"formula": "Sc4MgSb5", "space_group": "Immm", "property": "orbital make-up of the electronic states", "method": {"name": "r²SCAN+rVV10, with Löwdin's projections of the states", "program": "our DFT code", "known_error": "In our tests on 61 crystals, our DFT code and VASP agreed within 0.05 eV on a centre and 1 point on a share nine times in ten, but another choice of orbitals often changes a share by 10 to 60% of itself, and typically moves a centre by 0.1 eV, or by 0.3 for an early metal's d and 0.7 for a metal's p."}, "notes": ["Our DFT code projects the states on free atoms' orbitals, made orthogonal by Löwdin's method, and our own script averages over energy, so counts and shares are approximate.", "A shell's centre is the mean energy of the middle 80% of its filled states, over all its element's atoms, and its marks are the means around their 10% and 90% points. Its count includes its share of the bonds, so a formally empty shell has one too.", "Energies are from the Fermi level, and states are counted down to −17 eV. A shell may have gaps between its marks, so its centre is a mean and needn't be a level. Weight in a distant band can pull a mark far out, and the centre too.", "Densities of states are of both spins, and are converged to about 5%, except beside narrow peaks and in dips. Those at the Fermi level are averaged over about 0.1 eV, so beside a steep edge they take in its tail.", "The rest of the states lies in shells that aren't named, such as most elements' outer s, or in no orbital, as between the atoms. Most metals' empty p shells aren't projected on, so their neighbours' counts and shares take in part of that weight.", "The d shell of Sc is wide enough to take in part of the neighbours' states, so its weight in the filled states and at the Fermi level can be too high.", "These states are calculated without spin–orbit coupling, which would split Sb 5p."], "structure": {"cell": {"a": 4.146, "b": 5.863, "c": 20.89}, "sites": [["Sc", "4i", 0, 0, 0.2004], ["Sc", "4i", 0, 0, 0.4011], ["Mg", "2a", 0, 0, 0], ["Sb", "2d", 0.5, 0, 0.5], ["Sb", "4j", 0.5, 0, 0.1028], ["Sb", "4j", 0.5, 0, 0.3004]], "relaxed_in": "r²SCAN+rVV10", "starting_structure": "a calculated one from the Alexandria database"}, "values": {"filled_shells": {"Sc 3d": {"electrons_per_atom": 1.8, "centre_eV": -1.81, "lower_mark_eV": null, "upper_mark_eV": -0.6}, "Sb 5s": {"electrons_per_atom": 1.7, "centre_eV": -8.92, "lower_mark_eV": -9.7, "upper_mark_eV": -7.2}, "Sb 5p": {"electrons_per_atom": 4.1, "centre_eV": -2.06, "lower_mark_eV": -3.7, "upper_mark_eV": -0.6}}, "states_at_the_fermi_level_per_eV_per_atom": 0.27, "mean_states_per_eV_per_atom_in_ranges_from_the_fermi_level": {"−1.5 to 0 eV": 0.8, "−0.3 to 0 eV": 0.33, "0 to 0.3 eV": 0.19, "0 to 1.5 eV": 0.24}, "shares_at_the_fermi_level_percent": {"Sb 5p": 66, "Sc 3d": 30, "Sb 5s": 1, "the rest": 3}, "states_at_the_fermi_level_per_eV_per_atom_of_its_element": {"Sc 3d": 0.2, "Sb 5s": 0.007, "Sb 5p": 0.36}}, "ground_state": {"method": "r²SCAN+rVV10", "program": "our DFT code", "energy_above_hull_meV_per_atom": 59, "magnetic_order": "none"}, "notes_on_the_results": {"notes": ["Part of Sc 3d lies far down, among the s bands, which pull its lower mark down to −6.0 eV, so that isn't given as a value.", "Within 1.5 eV of the Fermi level the density of states, per eV and atom and averaged over about 0.1 eV, is highest (1.58) at −1.40 eV. It stays above half of that from −1.78 to −0.88 eV, which reaches beyond those 1.5 eV. Within 1.5 eV of the Fermi level it is lowest (0.13) at +0.40 eV."]}, "run_times": {"this_property": ["Our DFT code, r²SCAN+rVV10 single point with density of states (10 atoms, 9×9×9 k-mesh, 16×16×16 k-mesh for the density of states): 2.1 min on 16 vCPUs (Intel Xeon)."]}}